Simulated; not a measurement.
{"formula": "Zn2In", "space_group": "P6_3/mmc", "property": "Bader charges", "method": {"name": "r²SCAN, with Bader's analysis of the density", "program": "our DFT code", "known_error": "In our tests on over 100 crystals, our DFT code's and VASP's mean charges of an element differed by 0.01 e in the median, and by about 0.3 e at most, in perchlorates, where our DFT code's match a calculation with all the electrons."}, "notes": ["A Bader charge is not an oxidation state: in a salt it's usually smaller, and in an alloy it also counts how the atoms share the space.", "Our own script averages the atoms' charges, and gives any maximum of the density on a bond between two like atoms of a non-metal or metalloid to those atoms.", "Electrons between the atoms, as in an electride, count as an atom's unless the density has a maximum there."], "structure": {"cell": {"a": 5.038, "c": 10.07}, "sites": [["Zn", "2a", 0, 0, 0], ["Zn", "6h", 0.1671, 0.3342, 0.25], ["In", "4f", "1/3", "2/3", 0.579]], "relaxed_in": "r²SCAN", "starting_structure": "a calculated one from the Alexandria database"}, "values": {"mean_charges_e": {"Zn": -0.06, "In": 0.11}, "mean_basin_volumes_Å3": {"Zn": 16.2, "In": 22.9}}, "ground_state": {"method": "r²SCAN", "program": "our DFT code", "energy_above_hull_meV_per_atom": 76, "magnetic_order": "none"}, "run_times": {"this_property": ["Our DFT code, r²SCAN single point with Bader charges (12 atoms, 500 k-points): 24 s on 4 vCPUs (AMD EPYC)."]}}